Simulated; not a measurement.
{"formula": "CaTi3O(PO4)3", "space_group": "P2_1/m", "property": "magnetic ground state among collinear orders", "method": {"name": "r²SCAN+U (U = 1.4 eV on Ti)", "program": "dft", "known_error": "On oxides and halides with a U in our tests, it told rightly whether a magnet has a net moment or is an antiferromagnet in 158 of 184, missed measured ordered moments by 0.3 μB on average, and gave an order to 10 of 11 that really have none. Its competing phases and elements may have used any of our builds. Put on one zero, their energies agreed within 0.13 meV per atom in nine of ten, but about one magnetic run in fifty ended in another state."}, "notes": ["The moments are spins alone, and a site's is that within a sphere whose radius is about 0.4 of its atom's shortest bond.", "A label such as Ti1 counts that element's sites, in the structure's order.", "A U can give moments to a compound with one d electron that really has none, as it does the metal SrVO₃, and VO₂, whose ions really pair."], "caution": "Some of these results are doubtful; see the notes after them.", "values": {"magnetic_order": "ferrimagnetic", "kind_of_order_is_decided_in_this_method": false, "net_moment_μB_per_formula_unit": 1.0, "magnetisation_T": 0.047, "site_moments_μB": {"Ti1": 0.73, "Ti2": 0.69, "Ti3": -0.68, "O2": -0.03}, "list_of_orders": [{"order": "spins opposed in none of the Ti1–Ti1 pairs at 3.24 Å, all of the Ti2–Ti3 pairs at 3.76 Å, all of the Ti3–Ti3 pairs at 4.60 Å and all of the Ti2–Ti3 pairs at 5.10 Å", "energy_meV_per_magnetic_atom": -1.0}, {"order": "spins opposed in none of the Ti1–Ti1 pairs at 3.24 Å, all of the Ti2–Ti3 pairs at 3.76 Å, none of the Ti3–Ti3 pairs at 4.60 Å and none of the Ti2–Ti3 pairs at 5.10 Å", "energy_meV_per_magnetic_atom": -1.0}, {"order": "the ground state's order (spins opposed in none of the Ti1–Ti1 pairs at 3.24 Å, all of the Ti2–Ti3 pairs at 3.76 Å, none of the Ti3–Ti3 pairs at 4.60 Å and all of the Ti2–Ti3 pairs at 5.10 Å)", "energy_meV_per_magnetic_atom": -1.0}, {"order": "parallel spins", "energy_meV_per_magnetic_atom": 0}, {"order": "spins opposed in all of the Ti1–Ti1 pairs at 3.24 Å, all of the Ti2–Ti3 pairs at 3.76 Å, none of the Ti3–Ti3 pairs at 4.60 Å and none of the Ti2–Ti3 pairs at 5.10 Å", "energy_meV_per_magnetic_atom": 0.7}]}, "structure": {"cell": {"a": 7.537, "b": 6.477, "c": 10.317, "beta": 99.14}, "sites": [["Ca", "2e", 0.348, 0.25, 0.8082], ["Ti", "2a", 0, 0, 0], ["Ti", "2e", 0.3445, 0.25, 0.2066], ["Ti", "2e", 0.7888, 0.25, 0.4317], ["P", "2e", 0.2276, 0.25, 0.4985], ["P", "2e", 0.6746, 0.25, 0.1116], ["P", "2e", 0.7439, 0.25, 0.7612], ["O", "2e", 0.0349, 0.25, 0.4189], ["O", "2e", 0.1165, 0.25, 0.0932], ["O", "2e", 0.3604, 0.25, 0.4018], ["O", "2e", 0.4855, 0.25, 0.0326], ["O", "2e", 0.6323, 0.25, 0.2542], ["O", "2e", 0.7938, 0.25, 0.625], ["O", "2e", 0.9209, 0.25, 0.864], ["O", "4f", 0.2179, 0.5534, 0.9054], ["O", "4f", 0.2538, 0.0632, 0.5917], ["O", "4f", 0.3721, 0.5649, 0.2123]], "relaxed_in": "r²SCAN+U (U = 1.4 eV on Ti)", "starting_structure": "a calculated one from the Materials Project"}, "ground_state": {"method": "r²SCAN+U", "program": "dft", "energy_above_hull_meV_per_atom": 12}, "notes_on_the_results": {"notes": ["By their coarse meshes of k-points, the list's energies can be several meV off.", "The magnetic order is undecided, since the lowest states are too close to rank with confidence. One of them has opposed spins and no net moment, and the values are for another. Spins are parallel out to 3.49 Å, and opposed in all of the Ti2–Ti3 pairs at 3.76 Å and in none of the Ti3–Ti3 pairs at 4.60 Å.", "No state is clearly lower than this one, of those found from 38 collinear starts. The list's distances and energies, per Ti, are from rougher runs with fewer k-points, on the structure relaxed from parallel spins. With the full k-points, and relaxed only where that promised a gain, this state lies 1.0 meV per Ti below parallel spins. Relaxing this order promised next to no gain, so its structure is the one to which the parallel start relaxed. The gap depends on the order: in r²SCAN+U and on the same k-points, another state, with opposed spins and no net moment, has a gap that is 0.05 eV narrower. In the rougher runs, an opposed order at +0.8 meV per Ti has a gap in r²SCAN+U that is 0.39 eV wider than parallel spins'. The list leaves out further states, from −0.9 up.", "The electrons with a U may settle in several states, and this is the lowest that a search found in this cell."]}}